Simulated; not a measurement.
{"formula": "VRu2Pd", "space_group": "P4/mmm", "property": "optical response and colour of a metal", "method": {"name": "r²SCAN", "program": "dft", "known_error": "In our tests on 21 metals, its reflectance near 633 nm missed the measured one by 4 percentage points in the median, but by 19 to 28 in copper, TiN and AuAl₂, and in an earlier test by 38 in VN."}, "notes": ["The spectrum is that of independent particles, without local fields or spin–orbit coupling. The free electrons' damping isn't calculated, but taken as 0.1 eV. The transitions between bands are smeared by 0.1 eV, and their lifetimes, which would smooth peaks and dips, are left out.", "A reflectance is a flat surface's at normal incidence, and the colour is that of its mirror reflection in daylight. They and ε are means over polarisations. The film is free-standing and has that mean ε, and the sunlight is AM1.5G. The sphere is far smaller than the wavelength, and a value for a range is a mean over photon energy.", "The lowest plasmon is taken as the first energy at which ε₁ rises through zero with an ε₂ under 2, or under 5 if that zero is sharp. The strongest peak of energy loss can lie far higher. Over 8 eV ε₁ often grazes zero, so the plasmon can be many eV wide, and another zero could have counted. Its energy hasn't been tested against measurement."], "structure": {"cell": {"a": 3.812, "c": 3.751}, "sites": [["V", "1a", 0, 0, 0], ["Ru", "2e", 0, 0.5, 0.5], ["Pd", "1c", 0.5, 0.5, 0]], "relaxed_in": "r²SCAN", "starting_structure": "a calculated one from the Alexandria database"}, "values": {"unscreened_plasma_energy_of_free_electrons_eV": 6.1, "least_unscreened_plasma_energy_over_polarisations_eV": 5.78, "polarisation_of_plasmon_and_onset": "none, as they are those of the mean ε", "lowest_plasmon_eV": 9.56, "interband_onset_eV": null, "reflectance_percent": {"450 nm": 73, "550 nm": 73, "633 nm": 71, "650 nm": 71}, "permittivity_at_633_nm": {"ε1": -11, "ε2": 54}, "interband_ε2": {"0.5 eV": 74, "0.75 eV": 74, "1 eV": 75, "1.25 eV": 62, "1.5 eV": 62, "2 eV": 52, "3 eV": 24, "5 eV": 6.5}, "plasmonic_quality_−ε1/ε2_at_633_nm": 0.21, "colour_CIELAB": {"L*": 88, "a*": -1, "b*": 0, "C*": 1}, "sunlight_absorbed_by_an_opaque_piece_percent": 28, "daylight_through_a_10_nm_film_percent": 7, "width_of_hyperbolic_range_eV": 0.0, "absorption_of_a_small_sphere_in_water_um2_per_um3": {"400 to 700 nm": 6.3, "700 to 1350 nm": 2.3}, "mean_interband_ε2_from_800_to_2500_nm": 69}, "ground_state": {"method": "r²SCAN", "program": "dft", "energy_above_hull_meV_per_atom": 110, "magnetic_order": "none"}, "notes_on_the_results": {"notes": ["The free electrons' plasma energy is 6.10 eV (6.3 across c and 5.8 along c). The mean ε₁ first rises through zero at 1.24 eV, but with an ε₂ of 63 that is too damped to count as a plasmon. The lowest zero that is sharp, or has little loss, is the plasmon at 9.56 eV.", "The mean ε₂ of the transitions between bands is already over 1 at 0.3 eV, the lowest energy that is looked at, so no onset is given. A clear window, in which it stays under 1 just above the plasmon, is looked for only where the plasmon lies under 5 eV.", "The absorption of a small sphere of it in water has no strong, clear peak between 0.5 and 5 eV, but rises to 60 μm² per μm³ by 5 eV. The sphere's plasmon needs ε₁ near −3.5 and a small ε₂.", "From 0.62 eV to 0.98 eV, ε₁ is negative for one polarisation and positive for another, and that is the widest of several such stretches. But to count as hyperbolic it has to be larger in size than ε₂ in both, and no such range is 0.05 eV wide. Within that stretch it comes nearest at 0.71 eV, where ε is −31 + 85i across c and 28 + 76i along c."]}, "run_times": {"this_property": ["r²SCAN single point with independent-particle optics (4 atoms, 1,024 k-points, 71 bands, k·p interpolation between the k-points): 58 s on 4 vCPUs (Intel Xeon)."]}}